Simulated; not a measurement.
{"formula": "Cd4Te3O11(TeO3)", "space_group": "P-1", "property": "refractive index and optical absorption", "method": {"name": "r²SCAN by independent particles, moved to HSE06's gap, without excitons, local fields, phonons or spin–orbit coupling", "program": "dft", "known_error": "In our tests on 54 crystals with direct gaps over 1.2 eV, it missed the refractive index measured below the gap by 3% on average, while Abbe numbers were about a quarter too high, and absorption near the edge was often only half the measured."}, "notes": ["If p, d or f levels of Te form a band edge, spin–orbit coupling mixes them, which can brighten a weak or forbidden transition, though not one that parity forbids, and can shrink the spread between polarisations.", "The onsets share the error of HSE06's gap. In our tests on 31 oxides and halides of Zn, Cd, Ga, In, Ge, Sn or Sb, HSE06's gap was nearly always narrower than the measured one, by 0.55 eV on average.", "Coordinates of k are in the reciprocal axes of the conventional cell.", "The remaining notes are on the crystal's structure and ground state.", "The gap in r²SCAN is typically 20 to 30% too narrow, by our tests."], "structure": {"cell": {"a": 7.446, "b": 8.353, "c": 10.022, "alpha": 87.05, "beta": 78.87, "gamma": 77.19}, "sites": [["Cd", "1a", 0, 0, 0], ["Cd", "1d", 0.5, 0, 0], ["Cd", "2i", 0.1901, 0.347, 0.8917], ["Cd", "2i", 0.2567, 0.4908, 0.4921], ["Cd", "2i", 0.3082, 0.6252, 0.1131], ["Te", "2i", 0.042, 0.1673, 0.6462], ["Te", "2i", 0.1198, 0.2695, 0.2337], ["Te", "2i", 0.3762, 0.7237, 0.7732], ["Te", "2i", 0.44, 0.8986, 0.3488], ["O", "2i", 0.0036, 0.8213, 0.1621], ["O", "2i", 0.043, 0.3551, 0.4103], ["O", "2i", 0.0623, 0.4647, 0.1331], ["O", "2i", 0.1144, 0.8036, 0.7561], ["O", "2i", 0.1999, 0.6917, 0.342], ["O", "2i", 0.206, 0.1538, 0.067], ["O", "2i", 0.2114, 0.0512, 0.3253], ["O", "2i", 0.2308, 0.2896, 0.6443], ["O", "2i", 0.3181, 0.8456, 0.9353], ["O", "2i", 0.3588, 0.3319, 0.2229], ["O", "2i", 0.3673, 0.5322, 0.8882], ["O", "2i", 0.4113, 0.9368, 0.6678], ["O", "2i", 0.43, 0.6125, 0.6083], ["O", "2i", 0.4958, 0.1831, 0.827]], "relaxed_in": "r²SCAN", "starting_structure": "a measured one from the Crystallography Open Database"}, "values": {"refractive_index_at_long_wavelengths": 2.03, "electronic_permittivity": 4.13, "refractive_index_at_589_nm": 2.09, "refractive_index_at_589_nm_by_polarisation": {"at 45° from c": 2.06, "at 42° from b": 2.07, "at 7° from a": 2.13}, "birefringence_at_long_wavelengths": 0.058, "birefringence_at_589_nm": 0.064, "abbe_number": 25, "onset_of_direct_absorption_at_1_per_μm_eV": 3.96, "onset_above_band_gap_eV": 0.36, "onset_of_direct_absorption_at_10_per_μm_eV": 4.26, "direct_absorption_at_589_nm_per_μm": 0, "efficiency_of_an_ideal_solar_cell_0.5_μm_thick_by_direct_absorption_percent": 0.1}, "ground_state": {"method": "r²SCAN", "program": "dft", "energy_above_hull_meV_per_atom": 0, "magnetic_order": "none"}, "notes_on_the_results": {"notes": ["Every transition is moved up by 1.04 eV, which makes the least direct gap 3.62 eV, as in HSE06. That is also its band gap, to within 0.02 eV.", "The transition across r²SCAN's least direct gap, at the zone-boundary point k = (0, 0.5, 0), is weak: its Kane energy 2|p|²/m is 0.02 eV, as a mean over polarisations. The first transition at that point whose mean Kane energy is 1 eV or more lies 2.66 eV higher.", "Direct absorption that is under 1 per μm, but can still matter in a thick piece, begins at the least direct gap of 3.62 eV.", "Some polarisation reaches 1 per μm at 3.94 eV, and at 4.08 eV all of them do, a spread of 0.15 eV. The first polarisation lies at 52° from b and the last at 26° from c, 75° apart.", "Up to 11 eV, the mean ε₂, smoothed by 0.1 eV, has peaks of 2.3 at 4.6 eV, 3.8 at 7.3 eV and 3.8 at 9.6 eV."]}, "run_times": {"this_property": ["HSE06 single point with band energies (44 atoms, 18 k-points, bands at 7 k-points): 65 s on 32 vCPUs (AMD EPYC).", "r²SCAN single point with independent-particle optics (44 atoms, 36 k-points, 357 bands, k·p interpolation between the k-points): 84 s on 16 vCPUs (AMD EPYC).", "r²SCAN single point with independent-particle optics (44 atoms, 36 k-points, 1 k-point for the optics, 68 empty bands): 43 s on 16 vCPUs (AMD EPYC).", "Together these used 69 vCPU-minutes."]}}